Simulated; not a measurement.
{"formula": "Ti2GaN", "space_group": "P6_3/mmc", "property": "lattice thermal conductivity", "of": {"temperature_K": 300}, "method": {"name": "the phonons' Boltzmann equation with three-phonon, four-phonon and isotope scattering but none by electrons, and wave-like tunnelling between branches, on forces from r²SCAN", "program": "The DFT code, phono3py 4.13 and FourPhonon 1.3, with our own scripts for the force constants", "known_error": "In our test on six metals, against the lattice's part in published calculations that have the electrons' scattering, three came within 15% and three were about 2 to 4 times too high, and four carbides and nitrides that we checked for their high values were 4 to 9 times too high."}, "notes": ["The crystal is taken as perfectly ordered, and any mixing of its elements on one kind of site, as in a solid solution, would usually lower the conductivity, and greatly if their masses differ widely.", "The conductivity is a mean over directions, for the perfect lattice as it is at 0 K, whether or not that survives to this temperature.", "The force constants were fitted to the forces in 78 randomly displaced supercells, without the long-range forces of Born charges, which need a gap.", "In r²SCAN the crystal has no gap, or one of under 0.1 eV. Heat that electrons carry, which is most of a good metal's, is left out, and so is their scattering of phonons. In our test, InAs, InSb and black phosphorus, whose calculated gaps are under 0.1 eV, came within 13% of their measured conductivities. Cu, TiC and θ-TaN came within 15% of the lattice's part in published calculations that have that scattering, but W was 4 times as high. Al was about 2 to 3.5 times as high as published even without it.", "The strongest bonds set the cubic forces' share, which says little of a loosely held atom.", "The carriers' medians are weighted by the heat that each mode carries, and that of the free path needn't be the product of the other two. These medians follow whichever modes still carry the heat, so more scattering can raise them.", "Branches are counted from the lowest at each wavevector.", "The phonons' mesh has 1,805 wavevectors, and a listed mode's share of the heat is that of all its equivalent wavevectors together. The modes nearest Γ also stand for the longer waves that the mesh misses, so their shares, and those of the lowest frequencies, depend on the mesh.", "The grains' walls are taken to scatter every phonon.", "The heat capacity and the diffusivity too are the vibrations' alone.", "The supercells' electrons are smeared by 0.2 eV, which weakens any anomaly that comes from the Fermi surface.", "Wavevectors q are in the reciprocal axes of the conventional cell."], "values": {"conductivity_W_per_m_K": 18, "conductivity_by_axis_W_per_m_K": {"a": 20, "b": 20, "c": 13}, "isotopically_pure_conductivity_W_per_m_K": 19, "conductivity_in_100_nm_grains_W_per_m_K": 10, "lattice_thermal_diffusivity_mm2_per_s": 6.9, "isochoric_heat_capacity_MJ_per_m3_K": 2.6, "heat_carriers": {"median_free_path_nm": 38, "median_speed_km_per_s": 3.7, "median_lifetime_ps": 11, "percent_of_heat_capacity_that_carries_half_the_heat": 1.4}, "frequency_below_which_heat_is_carried_cm-1": {"50%": 89, "90%": 250}, "percent_of_heat_by_frequency_cm-1": {"0 to 50": 31, "50 to 100": 22, "100 to 150": 13, "150 to 200": 12, "200 to 250": 13, "250 to 300": 8, "over 300": 2}, "percent_of_heat_by_branch": {"1": 18, "2": 13, "3": 19, "4": 4, "5": 9, "6": 4, "7 to 24": 33}, "modes_that_carry_the_most_heat": [{"branch": 3, "at": "q = (1/19, 0, 0)", "equivalent_wavevectors": 6, "frequency_cm-1": 48, "speed_km_per_s": 6.6, "lifetime_ps": 130, "percent_of_heat": 8.3}, {"branch": 1, "at": "q = (1/19, 0, 1/5)", "equivalent_wavevectors": 12, "frequency_cm-1": 35, "speed_km_per_s": 4.1, "lifetime_ps": 100, "percent_of_heat": 4.0}, {"branch": 3, "at": "q = (0, 0, 1/5)", "equivalent_wavevectors": 2, "frequency_cm-1": 36, "speed_km_per_s": 7.2, "lifetime_ps": 200, "percent_of_heat": 3.8}, {"branch": 2, "at": "q = (1/19, 0, 0)", "equivalent_wavevectors": 6, "frequency_cm-1": 33, "speed_km_per_s": 4.8, "lifetime_ps": 93, "percent_of_heat": 3.1}, {"branch": 3, "at": "q = (1/19, 0, 1/5)", "equivalent_wavevectors": 12, "frequency_cm-1": 63, "speed_km_per_s": 7.0, "lifetime_ps": 25, "percent_of_heat": 2.9}, {"branch": 2, "at": "q = (1/19, 0, 1/5)", "equivalent_wavevectors": 12, "frequency_cm-1": 37, "speed_km_per_s": 4.2, "lifetime_ps": 55, "percent_of_heat": 2.4}, {"branch": 1, "at": "q = (1/19, 0, 2/5)", "equivalent_wavevectors": 12, "frequency_cm-1": 49, "speed_km_per_s": 3.9, "lifetime_ps": 82, "percent_of_heat": 2.3}, {"branch": 1, "at": "q = (1/19, 0, 0)", "equivalent_wavevectors": 6, "frequency_cm-1": 29, "speed_km_per_s": 4.2, "lifetime_ps": 85, "percent_of_heat": 2.1}], "heat_capacity_weighted_anharmonic_linewidth_percent_of_frequency": 0.73, "cubic_forces_at_classical_thermal_displacements_percent_of_harmonic": 13, "four_phonon_percent_of_heat_carrying_phonons_scattering": 5, "tunnelling_percent_of_conductivity": 0}, "structure": {"cell": {"a": 2.997, "c": 13.263}, "sites": [["Ti", "4f", "1/3", "2/3", 0.5869], ["Ga", "2c", "1/3", "2/3", 0.25], ["N", "2a", 0, 0, 0]], "relaxed_in": "r²SCAN", "starting_structure": "a calculated one from the Materials Project"}, "ground_state": {"method": "r²SCAN", "program": "dft", "energy_above_hull_meV_per_atom": 0, "magnetic_order": "none"}, "notes_on_the_results": {"notes": ["The conductivity would be 8% higher without four-phonon scattering, and 4% lower in the relaxation-time approximation.", "Our own correction for the longest sound waves, which phono3py's mesh samples poorly, gives 12% of the conductivity.", "A separate calculation of its harmonic spectrum, by frozen waves, found no imaginary mode at its own wavevectors."]}, "run_times": {"this_property": ["Drawing of randomly displaced supercells: 1 s on 4 vCPUs (Intel Xeon).", "r²SCAN single point, 82 runs: from 9 s (24 atoms, 48 k-points) to 2.5 min (40 atoms, 105 k-points) on 16 vCPUs, summing to 34 min.", "phono3py and FourPhonon, phonon Boltzmann transport with three-phonon scattering and randomly sampled four-phonon processes, after a fit of force constants to given forces (8 atoms, 1,805 three-phonon q-points): 4.4 min on 16 vCPUs (AMD EPYC).", "Together these used 10 vCPU-hours."]}}